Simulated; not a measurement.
{"formula": "MgPd2P", "space_group": "Pnma", "property": "relaxed structure and formation energy", "method": {"name": "r²SCAN", "program": "dft", "known_error": "On compounds other than oxides and halides in our tests, it missed measured formation enthalpies by 0.06 eV per atom and volumes by 1.6% on average. Its competing phases and elements may have used any of our builds. Put on one zero, their energies agreed within 0.13 meV per atom in nine of ten, but about one magnetic run in fifty ended in another state."}, "notes": ["A learned potential took the relaxation's first steps, and DFT finished it. No distortion of lower symmetry was looked for, except any that an order of spins or orbitals brings, so the crystal may be unstable against one.", "The hull is built from a list of measured and predicted phases of these elements, in the same method. Most of those were relaxed by a learned potential and then loosely by DFT, which in a few left the potential's cell as it was.", "In our tests the cohesive energies of 22 transition metals missed by 0.4 eV per atom on average, and a compound carries its elements' errors in proportion.", "The states at the Fermi level are averaged over about 0.1 eV.", "The formation energy is relative to hcp Mg, fcc Pd (ferromagnetic in r²SCAN, unlike the real metal; the moments lower that metal by about 10 meV per Pd atom) and black P (measured enthalpies usually start from red P or else from white P, which lies higher).", "Our list of phases has no other structure of this formula, so none was compared."], "values": {"formation_energy_eV_per_atom": -0.679, "energy_above_hull_meV_per_atom": 4, "cohesive_energy_eV_per_atom": 4.0, "band_gap_eV": 0.0, "states_at_fermi_level_per_eV_per_atom": 0.26, "unenhanced_sommerfeld_coefficient_mJ_per_K2_per_mol_of_atoms": 0.61, "density_g_per_cm3": 7.2, "volume_Å3_per_atom": 15.46, "magnetic_order": "none", "dimensions_of_bonding": 3, "is_polar": false, "nearest_neighbours_Å": {"Pd–P": 2.39, "Mg–P": 2.69}, "neighbours": {"Mg": "3 P (1 at 2.69, 1 at 2.78 and 1 at 2.91 Å) and 6 Pd (2 at 2.83, 2 at 2.86 and 2 at 2.89 Å)", "Pd": "3 P (1 at 2.39, 1 at 2.41 and 1 at 2.52 Å), 4 Pd (2 at 2.80 and 2 at 2.91 Å) and 3 Mg (1 at 2.83, 1 at 2.86 and 1 at 2.89 Å)", "P": "6 Pd (2 at 2.39, 2 at 2.41 and 2 at 2.52 Å) and 3 Mg (1 at 2.69, 1 at 2.78 and 1 at 2.91 Å)"}, "shortest_distances_of_other_pairs_Å": {"Mg–Mg": 3.61}, "lowest_mixture_of_other_formulas": [{"formula": "Mg2Pd5P2", "space_group": "P4/mmm", "share_of_atoms": 0.884, "formation_energy_eV_per_atom": -0.674, "structure_is_by_analogy": true}, {"formula": "Mg3P2", "space_group": "Ia-3", "share_of_atoms": 0.089, "formation_energy_eV_per_atom": -0.824, "structure_is_from": "the Materials Project"}, {"formula": "PdP2", "space_group": "C2/c", "share_of_atoms": 0.027, "formation_energy_eV_per_atom": -0.497, "structure_is_from": "the Materials Project"}], "energy_above_that_mixture_meV_per_atom": 4}, "structure": {"cell": {"a": 6.653, "b": 6.907, "c": 5.383}, "sites": [["Mg", "4c", 0.0099, 0.25, 0.1196], ["Pd", "8d", 0.1841, 0.0475, 0.6098], ["P", "4c", 0.3698, 0.25, 0.8934]], "relaxed_in": "r²SCAN", "before_relaxation": {"source": "a calculated one from the Alexandria database", "space_group": "Pnma", "cell": {"a": 6.67, "b": 6.952, "c": 5.446}, "sites": [["Mg", "4c", 0.0114, 0.25, 0.1245], ["Pd", "8d", 0.1858, 0.0472, 0.6079], ["P", "4c", 0.3712, 0.25, 0.8902]]}}, "notes_on_the_results": {"notes": ["Through its 3 P, Mg shares edges with 2 Pd, and corners with 6 Mg (Mg–P–Mg 83 to 142°) and 14 Pd. Through its 3 P, Pd shares edges with 1 Mg and 2 Pd, and corners with 7 Mg and 11 Pd (Pd–P–Pd 75 to 138°).", "The relaxed crystal is itself among the listed phases, one built by analogy with a form of MgNi₂P.", "No lower state came from starting with parallel spins.", "It has no gap, as the valence and conduction bands overlap, by at least 0.44 eV."]}, "run_times": {"relaxation_and_ground_state": ["The learned potential PET-MAD, first guess at the structure, which DFT may not use (16 atoms): 12 s on 4 vCPUs (AMD EPYC).", "r²SCAN single point, 2 runs (16 atoms): 25 s (128 k-points, light settings) and 26 s (48 k-points, spin-polarised) on 4 vCPUs (AMD EPYC).", "r²SCAN single point, 3 runs (16 atoms): from 9 s (128 k-points, spin-polarised, light settings) to 14 s (360 k-points) on 16 vCPUs, summing to 36 s.", "r²SCAN relaxation (16 atoms, 160 k-points, 7 steps): 16 s on 16 vCPUs (AMD EPYC).", "r²SCAN single point with band energies, 3 runs (16 atoms, 180 k-points): from 7 s (bands at 25 k-points) to 31 s (bands at 519 k-points) on 16 vCPUs (AMD EPYC), summing to 53 s.", "r²SCAN single point with band energies (16 atoms, 180 k-points, bands at 17 k-points): 31 s on 4 vCPUs (AMD EPYC).", "Together these used 34 vCPU-minutes."]}}